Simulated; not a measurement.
{"formula": "Tl6SeI4", "space_group": "P4/mnc", "property": "relaxed structure and ground state", "method": {"name": "MS2", "program": "VASP 6.6.1", "in_general": "The crystal is relaxed with density functional theory in VASP, a plane-wave PAW code, using MS2, a meta-GGA functional, with spin. DFT starts from a learned potential's guess (PET-MAD or PET-OMat) where that lies near the starting structure, and from the starting structure too where the guess goes far. A few collinear magnetic orders are tried wherever a moment survives, and the relaxation keeps the starting symmetry unless such an order lowers it. All this is at 0 K, for perfectly ordered crystals, without zero-point energy, spin–orbit coupling, a Hubbard U or long-range dispersion forces. VASP gives the energies, forces and stresses, and our own optimiser moves the atoms and the cell, with the stress corrected for the finite cutoff. In our tests, runs on one structure settled in states up to 0.17 eV per atom apart, and volumes were up to 8% too small.", "caveats": ["Spin–orbit coupling, which is left out, may narrow this gap. In our tests on 202 insulators with thallium, pooled over methods from PBE and r²SCAN to hybrids and G₀W₀, it took 0.15 eV off the gap in the median, and up to 1.0."]}, "structure": {"cell": {"a": 9.206, "c": 9.726}, "sites": [["Tl", "4e", 0, 0, 0.3055], ["Tl", "8h", 0.1017, 0.3158, 0], ["Se", "2a", 0, 0, 0], ["I", "8g", 0.1678, 0.6678, 0.25]], "relaxed_in": "MS2", "starting_structure": "a measured one from the Crystallography Open Database", "before_relaxation": {"space_group": "P4/mnc", "cell": {"a": 9.178, "c": 9.675}, "sites": [["Tl", "4e", 0, 0, 0.3054], ["Tl", "8h", 0.1095, 0.317, 0], ["Se", "2a", 0, 0, 0], ["I", "8g", 0.163, 0.663, 0.25]]}}, "values": {"volume_Å3_per_atom": 37.47, "density_g_per_cm3": 7.3, "formation_energy_eV_per_atom": -0.514, "band_gap_eV": 1.55, "least_direct_gap_eV": 1.55, "magnetic_order": "none"}, "measured": ["Measured at an unlisted temperature: a = 9.178 Å and c = 9.675 Å (Johnsen et al., Journal of the American Chemical Society, 2011; COD 4106340). The relaxed volume is 1.1% larger. In the measured cell, the relaxed fractional coordinates put every atom within 0.08 Å of its measured place."], "notes_on_the_results": {"notes": ["Relaxed Tl₆SeI₄: space group P4/mnc, 22 atoms in the primitive cell, 37.47 Å³ per atom, 7.30 g/cm³", "Neighbours: Tl1 has 1 Se at 2.97 Å, 4 I at 3.47 Å and 1 Tl at 3.78 Å. Tl2 has 1 Se at 3.05 Å, 6 I (2 at 3.48, 2 at 3.50 and 2 at 4.10 Å) and 1 Tl at 3.87 Å. Se has 6 Tl (2 at 2.97 and 4 at 3.05 Å). I has 8 Tl (6 at 3.47 to 3.50 and 2 at 4.10 Å).", "Formation energy: −0.514 eV per atom, from hcp Tl (space group P6_3/mmc), trigonal Se (space group P3_121) and solid I₂ (space group Cmce).", "Magnetism: no moments survive from a start with parallel spins.", "Band gap (MS2): 1.55 eV, direct, at Γ. Spin–orbit coupling, which is left out, may narrow this gap. In our tests on 202 insulators with thallium, pooled over methods from PBE and r²SCAN to hybrids and G₀W₀, it took 0.15 eV off the gap in the median, and up to 1.0."]}, "run_times": {"this_calculation": ["VASP, MS2 single point (22 atoms, 8 k-points, spin-polarised, light settings): 13 min on 4 vCPUs (AMD EPYC).", "The learned potential PET-OMat, finite-difference Hessian to precondition DFT's relaxation, 2 runs (22 atoms): 9 to 13 s each on 4 vCPUs (AMD EPYC).", "VASP, MS2 relaxation, 2 runs (22 atoms): 10 min (8 k-points, 4 steps) and 12 min (36 k-points, 3 steps) on 16 vCPUs (AMD EPYC).", "VASP, MS2 single point with band energies (22 atoms, 3×3×3 k-mesh, bands at 57 k-points): 25 min on 16 vCPUs (AMD EPYC).", "Together these used 13 vCPU-hours."]}}